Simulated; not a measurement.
{"formula": "YbPb2P2", "space_group": "R-3m", "property": "Bader charges", "method": {"name": "r²SCAN+rVV10, with Bader's analysis of the density", "program": "our DFT code", "known_error": "In our tests on over 100 crystals, our DFT code's and VASP's mean charges of an element differed by 0.01 e in the median, and by about 0.3 e at most, in perchlorates, where our DFT code's match a calculation with all the electrons."}, "notes": ["A Bader charge is not an oxidation state: in a salt it's usually smaller, and in an alloy it also counts how the atoms share the space.", "Our own script averages the atoms' charges, and gives any maximum of the density on a bond between two like atoms of a non-metal or metalloid to those atoms.", "Electrons between the atoms, as in an electride, count as an atom's unless the density has a maximum there.", "The values leave out spin–orbit coupling.", "The remaining notes are on the crystal's structure and ground state.", "r²SCAN binds trivalent Yb too weakly, by about 0.6 eV for each Yb atom beyond its usual error, and divalent YbCl₂ by 0.4, in our tests against measurement."], "caution": "The crystal's structure or ground state is in some doubt; see the notes after the results.", "structure": {"cell": {"a": 4.068, "c": 27.51}, "sites": [["Yb", "3a", 0, 0, 0], ["Pb", "6c", 0, 0, 0.2211], ["P", "6c", 0, 0, 0.3921]], "relaxed_in": "r²SCAN+rVV10", "starting_structure": "a calculated one from the Alexandria database"}, "values": {"mean_charges_e": {"Yb": 1.48, "Pb": 0.53, "P": -1.27}, "mean_basin_volumes_Å3": {"Yb": 16.1, "Pb": 30.5, "P": 27.2}}, "ground_state": {"method": "r²SCAN+rVV10", "program": "our DFT code", "energy_above_hull_meV_per_atom": 0, "magnetic_order": "none"}, "notes_on_the_results": {"notes": ["The remaining notes are on the crystal's structure and ground state.", "r²SCAN puts ytterbium's filled 4f states too high, which often closes a gap. In that functional the crystal's electrons nearly fill whole bands, so the real one may well be a semiconductor.", "Spin–orbit coupling takes the ground state's density of states at the Fermi level from 0.14 to 0.39 per eV per atom."]}, "run_times": {"this_property": ["Our DFT code, r²SCAN+rVV10 single point with Bader charges (5 atoms, 722 k-points): 15 s on 4 vCPUs (AMD EPYC)."]}}